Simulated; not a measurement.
{"formula": "LiYb2Cl5", "space_group": "C2/c", "property": "electric field gradients and quadrupole couplings", "method": {"name": "r²SCAN", "program": "dft", "known_error": "In our tests on 74 crystals, 83 quadrupole couplings of various elements lay typically 10% from the measured ones, and within 25% four times in five, though small ones can be far off."}, "notes": ["The gradients are for atoms at rest. Vzz is the tensor's principal value of largest size. A coupling is the size of eQVzz/h, for the isotope's tabulated quadrupole moment Q (Stone, IAEA, INDC(NDS)-0833, 2021). A site's number counts its element's sites in the structure's order.", "Spin–orbit coupling is left out, which can move the gradients at and beside Yb. In our tests it moved some heavy elements' by next to nothing, and Bi's in Bi₂Se₃ by over half.", "The remaining notes are on the crystal's structure and ground state.", "r²SCAN binds trivalent Yb too weakly, by about 0.6 eV for each Yb atom beyond its usual error, and divalent YbCl₂ by 0.4, in our tests against measurement.", "r²SCAN puts ytterbium's filled 4f states too high, so the real gap may be much wider than r²SCAN's.", "With spin–orbit coupling a gap in r²SCAN is usually too narrow, so it needn't be nearer the real one than the gap without."], "caution": "Some of these results are doubtful; see the notes after them.", "values": {"sites": {"Li": {"Vzz_1e21_V_per_m2": -0.051, "asymmetry": 0.75, "isotope": "7Li", "quadrupole_coupling_size_MHz": 0.049, "highest_NQR_line_MHz": 0.027}, "Yb": {"Vzz_1e21_V_per_m2": -7.99, "asymmetry": 0.93}, "Cl1": {"Vzz_1e21_V_per_m2": 3.05, "asymmetry": 0.57, "Vzz_axis": "at 31° to its shortest bond (to Yb)", "isotope": "35Cl", "quadrupole_coupling_size_MHz": 6.02, "highest_NQR_line_MHz": 3.17}, "Cl2": {"Vzz_1e21_V_per_m2": -2.76, "asymmetry": 0.91, "Vzz_axis": "at 69° to its shortest bond (to Li)", "isotope": "35Cl", "quadrupole_coupling_size_MHz": 5.45, "highest_NQR_line_MHz": 3.08}, "Cl3": {"Vzz_1e21_V_per_m2": -3.0, "asymmetry": 0.17, "Vzz_axis": "at 41° to its shortest bond (to Li)", "isotope": "35Cl", "quadrupole_coupling_size_MHz": 5.94, "highest_NQR_line_MHz": 2.98}}}, "structure": {"cell": {"a": 15.224, "b": 6.469, "c": 7.112, "beta": 95.66}, "sites": [["Li", "4c", 0.25, 0.25, 0], ["Yb", "8f", 0.1036, 0.2257, 0.5697], ["Cl", "4e", 0, 0.0681, 0.25], ["Cl", "8f", 0.0915, 0.3812, 0.925], ["Cl", "8f", 0.219, 0.0727, 0.3159]], "relaxed_in": "r²SCAN", "starting_structure": "a calculated one from the Materials Project"}, "ground_state": {"method": "r²SCAN", "program": "dft", "energy_above_hull_meV_per_atom": 6, "magnetic_order": "none"}, "notes_on_the_results": {"notes": ["By Löwdin's projections, Cl1's p orbital along the axis of Vzz holds 1.78 electrons, and the two across it 1.81 each on average; Cl2's p orbital along the axis of Vzz holds 1.85 electrons, and the two across it 1.82 each on average; Cl3's p orbital along the axis of Vzz holds 1.87 electrons, and the two across it 1.83 each on average. These counts move charge from anions to cations, so they compare only between sites with like neighbours, and to about 0.03 electron. In our tests an imbalance of under 0.2 electron followed the gradient poorly.", "Where the asymmetry is near 1, Vzz's sign and axis say little."]}, "run_times": {"this_property": ["r²SCAN single point with electric field gradients (16 atoms, 120 k-points): 11 s on 16 vCPUs (AMD EPYC).", "r²SCAN single point (16 atoms, 120 k-points): 17 s on 16 vCPUs (AMD EPYC).", "Together these used 7.5 vCPU-minutes."]}}